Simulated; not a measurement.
{"formula": "La6FeGe2", "space_group": "P-62m", "property": "relaxed structure and formation energy", "method": {"name": "r²SCAN", "program": "dft", "known_error": "On magnetic metals in our tests, it missed measured formation enthalpies by 0.08 eV per atom and volumes by 2% on average. Its competing phases and elements may have used any of our builds. Put on one zero, their energies agreed within 0.13 meV per atom in nine of ten, but about one magnetic run in fifty ended in another state."}, "notes": ["A learned potential took the relaxation's first steps, and DFT finished it. No distortion of lower symmetry was looked for, except any that an order of spins or orbitals brings, so the crystal may be unstable against one.", "The hull is built from a list of measured and predicted phases of these elements, in the same method. Most of those were relaxed by a learned potential and then loosely by DFT, which in a few left the potential's cell as it was.", "In our tests the cohesive energies of 22 transition metals missed by 0.4 eV per atom on average, and a compound carries its elements' errors in proportion.", "The states at the Fermi level are averaged over about 0.1 eV.", "A label such as La1 counts that element's sites, in the structure's order.", "The formation energy is relative to double hcp La, ferromagnetic bcc Fe and diamond Ge.", "Our list of phases has no other structure of this formula, so none was compared.", "r²SCAN puts the magnetic metals Cr, Fe and Co too low in energy beside many of their compounds, so one that has been made can seem unstable, most of all where that element is among its competing phases. In our tests, the formation energies of CoSb, Co₂P, Zr₂Co, HfCo₂, FeGe, FeSi and Cr₃Si lay about 0.1 to 0.2 eV per atom above measured ones, but those of Pt's alloys with Cr or Fe (CrPt₃, FePt, FePt₃ and Fe₃Pt) lay about as far below.", "r²SCAN can give a metal moments that are too large, or that the real one lacks, and can choose the wrong order."], "caution": "Some of these results are doubtful; see the notes after them.", "structure": {"cell": {"a": 8.059, "c": 4.614}, "sites": [["La", "3f", 0.4322, 0, 0], ["La", "3g", 0.7702, 0, 0.5], ["Fe", "1a", 0, 0, 0], ["Ge", "2d", "1/3", "2/3", 0.5]], "relaxed_in": "r²SCAN", "before_relaxation": {"source": "a calculated one from the Alexandria database", "space_group": "P-62m", "cell": {"a": 8.152, "c": 4.475}, "sites": [["La", "3f", 0.4286, 0, 0], ["La", "3g", 0.769, 0, 0.5], ["Fe", "1a", 0, 0, 0], ["Ge", "2d", "1/3", "2/3", 0.5]]}}, "values": {"formation_energy_eV_per_atom": -0.465, "energy_above_hull_meV_per_atom": 51, "cohesive_energy_eV_per_atom": 4.47, "band_gap_eV": 0.0, "states_at_fermi_level_per_eV_per_atom": 0.75, "unenhanced_sommerfeld_coefficient_mJ_per_K2_per_mol_of_atoms": 1.76, "density_g_per_cm3": 6.62, "volume_Å3_per_atom": 28.83, "magnetic_order": "antiferromagnetic", "kind_of_order_is_decided_in_this_method": true, "net_moment_μB_per_formula_unit": 0.0, "dimensions_of_bonding": 3, "is_polar": false, "nearest_neighbours_Å": {"La–Fe": 2.96, "La–Ge": 3.19}, "neighbours": {"La1": "4 Ge at 3.32 Å, 1 Fe at 3.48 Å and 6 La (2 at 3.57 and 4 at 3.80 Å)", "La2": "2 Fe at 2.96 Å, 2 Ge at 3.19 Å and 8 La (2 at 3.21, 2 at 3.57 and 4 at 3.80 Å)", "Fe": "9 La (6 at 2.96 and 3 at 3.48 Å)", "Ge": "9 La (3 at 3.19 and 6 at 3.32 Å) [tricapped trigonal prism]"}, "lowest_mixture_of_other_formulas": [{"formula": "La7Ge3", "space_group": "P6_3mc", "share_of_atoms": 0.741, "formation_energy_eV_per_atom": -0.696, "structure_is_from": "Alexandria"}, {"formula": "La", "share_of_atoms": 0.148}, {"formula": "Fe", "share_of_atoms": 0.111}], "energy_above_that_mixture_meV_per_atom": 51}, "notes_on_the_results": {"notes": ["The relaxed crystal is itself among the listed phases, one from Alexandria.", "In its magnetic order, a distortion shifts atoms by up to 0.02 Å, which is averaged out in the structure that is given."]}, "run_times": {"relaxation_and_ground_state": ["The learned potential PET-OMat, first guess at the structure, which DFT may not use (9 atoms): 13 s on 4 vCPUs (AMD EPYC).", "r²SCAN single point, 7 runs (9 atoms): from 12 s (225 k-points, light settings) to 56 s (396 k-points, spin-polarised) on 4 vCPUs (AMD EPYC), summing to 3.8 min.", "r²SCAN single point, 5 runs (18 atoms, spin-polarised): from 14 s (5×5×5 k-mesh, light settings) to 53 s (180 k-points) on 16 vCPUs (AMD EPYC), summing to 2.9 min.", "r²SCAN relaxation, 2 runs (spin-polarised): 25 s (9 atoms, 225 k-points, 6 steps) and 46 s (18 atoms, 72 k-points, 5 steps) on 16 vCPUs (AMD EPYC).", "r²SCAN single point with band energies (18 atoms, 180 k-points, bands at 72 k-points, spin-polarised): 2.4 min on 16 vCPUs (AMD EPYC).", "Together these used 2.0 vCPU-hours."]}}